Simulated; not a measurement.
{"formula": "UP2S7", "space_group": "Fddd", "property": "refractive index and optical absorption", "method": {"name": "r²SCAN+rVV10 by independent particles, moved to HSE06's gap, without excitons, local fields, phonons or spin–orbit coupling", "program": "dft", "known_error": "We have no test on magnets, and in our tests on 54 other crystals with direct gaps over 1.2 eV, it missed the refractive index measured below the gap by 3% on average."}, "notes": ["Spin–orbit coupling, which is left out, splits a partly filled f shell, and may change the gap and this spectrum markedly.", "The onsets share the error of HSE06's gap. We have no test on such magnets, and in our tests on four magnetic dioxides of actinides HSE06 missed the measured gap by 0.3 eV on average.", "The remaining notes are on the crystal's structure and ground state.", "A partly filled 5f shell has several states in r²SCAN, and a calculation can end in one that is up to 0.1 eV per atom above the lowest, with another gap and another ranking of the magnetic orders.", "The ground state's moments on uranium are the spins alone, without the orbital moments that spin–orbit coupling brings. The real moments on uranium, and their order, may be quite different, or they may vanish.", "r²SCAN puts the filled 5f levels of uranium too high and the empty ones too low, so the real gap may be much wider than r²SCAN's.", "With spin–orbit coupling a gap in r²SCAN+rVV10 is usually too narrow, so it needn't be nearer the real one than the gap without.", "r²SCAN+rVV10 can choose the wrong magnetic order, or give one to a crystal that really has none."], "caution": "The crystal's structure or ground state is in some doubt; see the notes after the results.", "structure": {"origin_choice": 2, "cell": {"a": 8.973, "b": 15.101, "c": 30.355}, "sites": [["U", "16g", 0.125, 0.125, 0.0137], ["P", "32h", 0.1166, 0.3188, 0.0692], ["S", "16f", 0.125, 0.4027, 0.125], ["S", "32h", 0.0352, 0.2773, 0.4232], ["S", "32h", 0.0662, 0.0063, 0.9431], ["S", "32h", 0.0879, 0.3427, 0.73]], "relaxed_in": "r²SCAN+rVV10", "starting_structure": "a measured one from the Crystallography Open Database"}, "values": {"refractive_index_at_long_wavelengths": 2.22, "electronic_permittivity": 4.95, "refractive_index_at_589_nm": 2.33, "refractive_index_at_589_nm_by_polarisation": {"along a": 2.28, "along b": 2.31, "along c": 2.39}, "birefringence_at_long_wavelengths": 0.105, "birefringence_at_589_nm": 0.106, "abbe_number": null, "onset_of_direct_absorption_at_1_per_μm_eV": 2.55, "onset_above_band_gap_eV": 0.09, "onset_of_direct_absorption_at_10_per_μm_eV": 3.75, "direct_absorption_at_589_nm_per_μm": 0, "efficiency_of_an_ideal_solar_cell_0.5_μm_thick_by_direct_absorption_percent": 9.6}, "ground_state": {"method": "r²SCAN+rVV10", "program": "dft", "energy_above_hull_meV_per_atom": 0, "magnetic_order": "ferromagnetic", "kind_of_order_is_decided_in_this_method": false}, "notes_on_the_results": {"notes": ["Every transition is moved up by 1.82 eV, which makes the least direct gap 2.51 eV, as in HSE06. The band gap in HSE06 is 2.46 eV, and without phonons nothing is absorbed between the two.", "The transition across r²SCAN+rVV10's least direct gap, at Γ, is weak: its Kane energy 2|p|²/m is 0.03 eV, as a mean over polarisations (0.08 along a, 0.02 along b and 0.00 along c). That is summed over the 2 transitions within about 0.03 eV of the lowest. The first transition at that point whose mean Kane energy is 1 eV or more lies 2.19 eV higher.", "Some polarisation reaches 1 per μm at 2.53 eV, and at 2.87 eV all of them do, a spread of 0.34 eV. By axis, it is first reached at 2.53 eV along a, 2.58 eV along b and 2.87 eV along c.", "Up to 10 eV, the mean ε₂, smoothed, has peaks of 0.39 at 2.9 eV, 3.4 at 4.8 eV and 7.1 at 9.0 eV.", "The mean index rises by 0.1457 from 656 to 486 nm, for an Abbe number of 9.1, which doesn't count, since the crystal absorbs at or near those wavelengths.", "Sunlight (AM1.5G) offers 6.7 mA/cm² above the band gap of 2.46 eV, of which a film 500 nm thick on a mirror, with no reflection at its front, absorbs 4.9 by direct transitions. With only the radiative loss of a perfect absorber with that gap, a film's efficiency would be 9.6%. That is as uncertain as the absorption near the edge.", "The shift exceeds the gap that it corrects, so the strength of the absorption near the edge is uncertain. Where that absorption is strong, the index is uncertain too, even at long wavelengths. In a magnet one shift for all transitions is crude, and those within an ion's own shell, which colour many such crystals, are missing. Local fields, which are strong in a molecule or a molecular ion, would lower the index most along its bonds, and can halve the birefringence. With uranium, spin–orbit coupling could lower the edge by anything from almost nothing to about 1.2 eV, depending on which states form it. If p, d or f levels of uranium form a band edge, spin–orbit coupling mixes them, which can brighten a weak or forbidden transition, though not one that parity forbids, and can shrink the spread between polarisations. r²SCAN+rVV10 misplaces the f levels of uranium, so the transitions from or to them are unreliable.", "The remaining notes are on the crystal's structure and ground state.", "The magnetic order is undecided, since the lowest states are too close to rank with confidence.", "The gap depends on the order: in r²SCAN+rVV10 and on the same k-points, another state, with opposed spins and no net moment, has a gap that is 0.07 eV wider.", "The ground state's band edges weren't searched for again with spin–orbit coupling, so its gap with that may be too wide."]}, "run_times": {"this_property": ["HSE06 single point with band energies, 2 runs (40 atoms, 9 k-points, bands at 4 k-points, spin-polarised): 13 to 16 min each on 32 vCPUs (AMD EPYC).", "PBEsol+U single point, 2 runs (40 atoms, 3 k-points, spin-polarised): 27 to 81 s each on 4 vCPUs (AMD EPYC).", "PBEsol+U search for the lowest filling of the orbitals (40 atoms, 3 k-points, spin-polarised, light settings): 4.3 min on 4 vCPUs (AMD EPYC).", "r²SCAN+rVV10 single point with independent-particle optics, 2 runs (40 atoms, 48 k-points, spin-polarised): 5.7 min (1 k-point for the optics, 108 empty bands) and 56 min (233 empty bands) on 16 vCPUs (AMD EPYC).", "Together these used 33 vCPU-hours."]}}